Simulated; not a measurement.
{"formula": "Lu7YO12", "space_group": "I2_12_12_1", "property": "electric field gradients and quadrupole couplings", "method": {"name": "r²SCAN", "program": "dft", "known_error": "In our tests on 74 crystals, 83 quadrupole couplings of various elements lay typically 10% from the measured ones, and within 25% four times in five, though small ones can be far off."}, "notes": ["The gradients are for atoms at rest. Vzz is the tensor's principal value of largest size. A coupling is the size of eQVzz/h, for the isotope's tabulated quadrupole moment Q (Stone, IAEA, INDC(NDS)-0833, 2021). A site's number counts its element's sites in the structure's order.", "Spin–orbit coupling is left out, which can move the gradients at and beside Lu. In our tests it moved some heavy elements' by next to nothing, and Bi's in Bi₂Se₃ by over half.", "The remaining notes are on the crystal's structure and ground state.", "The gap in r²SCAN is typically 20 to 30% too narrow, by our tests."], "structure": {"cell": {"a": 10.386, "b": 10.392, "c": 10.393}, "sites": [["Lu", "4a", 0.2159, 0, 0.25], ["Lu", "4a", 0.718, 0, 0.25], ["Lu", "4b", 0.25, 0.2831, 0], ["Lu", "4b", 0.25, 0.7843, 0], ["Lu", "4c", 0, 0.25, 0.2169], ["Lu", "8d", 0.0008, 0.4998, 0.4985], ["Y", "4c", 0, 0.25, 0.7176], ["O", "8d", 0.0972, 0.1418, 0.3698], ["O", "8d", 0.0993, 0.3604, 0.8722], ["O", "8d", 0.1296, 0.4019, 0.1426], ["O", "8d", 0.1312, 0.0945, 0.6393], ["O", "8d", 0.1413, 0.1302, 0.0976], ["O", "8d", 0.1431, 0.3704, 0.5971]], "relaxed_in": "r²SCAN", "starting_structure": "a guess, made by putting other elements into another crystal's structure, and relaxing or resizing it with learned potentials"}, "values": {"sites": {"Lu1": {"Vzz_1e21_V_per_m2": -14.8, "asymmetry": 0.45, "isotope": "175Lu", "quadrupole_coupling_size_MHz": 1252, "highest_NQR_line_MHz": 263}, "Lu2": {"Vzz_1e21_V_per_m2": -15.0, "asymmetry": 0.49, "isotope": "175Lu", "quadrupole_coupling_size_MHz": 1267, "highest_NQR_line_MHz": 265}, "Lu3": {"Vzz_1e21_V_per_m2": -13.1, "asymmetry": 0.41, "isotope": "175Lu", "quadrupole_coupling_size_MHz": 1101, "highest_NQR_line_MHz": 232}, "Lu4": {"Vzz_1e21_V_per_m2": -12.9, "asymmetry": 0.66, "isotope": "175Lu", "quadrupole_coupling_size_MHz": 1091, "highest_NQR_line_MHz": 223}, "Lu5": {"Vzz_1e21_V_per_m2": -13.8, "asymmetry": 0.41, "isotope": "175Lu", "quadrupole_coupling_size_MHz": 1162, "highest_NQR_line_MHz": 245}, "Lu6": {"Vzz_1e21_V_per_m2": 26.1, "asymmetry": 0.1, "isotope": "175Lu", "quadrupole_coupling_size_MHz": 2206, "highest_NQR_line_MHz": 472}, "Y": {"Vzz_1e21_V_per_m2": -7.26, "asymmetry": 0.6}, "O1": {"Vzz_1e21_V_per_m2": 1.53, "asymmetry": 0.31, "Vzz_axis": "at 79° to its shortest bond (to Lu)", "isotope": "17O", "quadrupole_coupling_size_MHz": 0.947, "highest_NQR_line_MHz": 0.279}, "O2": {"Vzz_1e21_V_per_m2": 1.65, "asymmetry": 0.37, "Vzz_axis": "at 30° to its shortest bond (to Lu)", "isotope": "17O", "quadrupole_coupling_size_MHz": 1.02, "highest_NQR_line_MHz": 0.299}, "O3": {"Vzz_1e21_V_per_m2": 1.43, "asymmetry": 0.43, "Vzz_axis": "at 79° to its shortest bond (to Lu)", "isotope": "17O", "quadrupole_coupling_size_MHz": 0.887, "highest_NQR_line_MHz": 0.257}, "O4": {"Vzz_1e21_V_per_m2": 1.25, "asymmetry": 0.53, "Vzz_axis": "at 82° to its shortest bond (to Lu)", "isotope": "17O", "quadrupole_coupling_size_MHz": 0.772, "highest_NQR_line_MHz": 0.221}, "O5": {"Vzz_1e21_V_per_m2": 1.57, "asymmetry": 0.49, "Vzz_axis": "at 79° to its shortest bond (to Lu)", "isotope": "17O", "quadrupole_coupling_size_MHz": 0.974, "highest_NQR_line_MHz": 0.28}, "O6": {"Vzz_1e21_V_per_m2": 1.78, "asymmetry": 0.63, "Vzz_axis": "at 79° to its shortest bond (to Lu)", "isotope": "17O", "quadrupole_coupling_size_MHz": 1.1, "highest_NQR_line_MHz": 0.31}}}, "ground_state": {"method": "r²SCAN", "program": "dft", "energy_above_hull_meV_per_atom": 2, "magnetic_order": "none"}, "notes_on_the_results": {"notes": ["By Löwdin's projections, O2's p orbital along the axis of Vzz holds 1.66 electrons, and the two across it 1.68 each on average; O5's p orbital along the axis of Vzz holds 1.66 electrons, and the two across it 1.68 each on average; O6's p orbital along the axis of Vzz holds 1.66 electrons, and the two across it 1.68 each on average. These counts move charge from anions to cations, so they compare only between sites with like neighbours, and to about 0.03 electron. In our tests an imbalance of under 0.2 electron followed the gradient poorly."]}, "run_times": {"this_property": ["r²SCAN single point with electric field gradients (40 atoms, 72 k-points): 50 s on 16 vCPUs (AMD EPYC).", "r²SCAN single point (40 atoms, 72 k-points): 73 s on 16 vCPUs (AMD EPYC).", "Together these used 33 vCPU-minutes."]}}